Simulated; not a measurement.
{"formula": "SrTiF6", "space_group": "R-3m", "property": "effective masses", "method": {"name": "r²SCAN without spin–orbit coupling or phonons, as the bare bands' conductivity masses, averaged over each edge's carriers at 300 K", "program": "The DFT code and BoltzTraP2 26.3.1"}, "notes": ["A carrier's mass is the harmonic mean over directions.", "The distance to the next band is the least at one k-point, among the states within 0.1 eV of the edge.", "Coordinates of k are in the reciprocal axes of the conventional cell.", "The remaining notes are on the crystal's structure and ground state.", "The gap of a halide in r²SCAN is typically 25 to 35% too narrow, by our tests."], "caution": "Some of these results are doubtful; see the notes after them.", "values": {"electron_mass_mₑ": 11, "electron_masses_by_direction_mₑ": {"in the ab plane": 11, "along c": 13}, "electron_density_of_states_mass_mₑ": 15, "effective_density_of_conduction_states_at_300_K_per_cm3": 1.5e+21, "conduction_bottom_at": "zone-boundary point k = (0.5, 0.5, 0)", "distance_to_the_next_conduction_band_eV": 0.0, "hole_mass_mₑ": 2.9, "hole_masses_by_direction_mₑ": {"in the ab plane": 2.1, "along c": 11}, "hole_density_of_states_mass_mₑ": 3.6, "effective_density_of_valence_states_at_300_K_per_cm3": 1.7e+20, "valence_top_at": "Γ", "distance_to_the_next_valence_band_eV": 0.45}, "structure": {"cell": {"a": 7.158, "c": 6.984}, "sites": [["Sr", "3a", 0, 0, 0], ["Ti", "3b", 0, 0, 0.5], ["F", "18h", 0.1197, 0.8803, 0.6623]], "relaxed_in": "r²SCAN", "starting_structure": "a calculated one from the Alexandria database"}, "ground_state": {"method": "r²SCAN", "program": "dft", "energy_above_hull_meV_per_atom": 0, "magnetic_order": "none"}, "notes_on_the_results": {"on_the_method": {"known_error": "We have no test on bands as narrow as its electrons', whose masses depend strongly on the functional, and whose real carriers often hop as small polarons, while in our tests the holes' masses of nine semiconductors were 13% off HSE06's."}}, "run_times": {"this_property": ["r²SCAN single point with band energies, 2 runs (8 atoms, 100 k-points): 10 s (bands at 72 k-points) and 17 s (bands at 283 k-points) on 4 vCPUs (Intel Xeon).", "r²SCAN single point with band energies, 2 runs (8 atoms, 100 k-points, bands at 320 k-points): 7 to 8 s each on 16 vCPUs (AMD EPYC).", "BoltzTraP2, band interpolation and Boltzmann transport (8 atoms, 4 bands, 315 irreducible k-points): 6 s on 4 vCPUs (Intel Xeon).", "Together these used 6.2 vCPU-minutes."]}}